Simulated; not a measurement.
{"formula": "Sc6BiP2S3", "space_group": "C2/m", "property": "plasma frequency and Fermi velocity", "method": {"name": "r²SCAN", "program": "The DFT code and BoltzTraP2 26.3.1", "known_error": "In our tests on 28 metals, its plasma frequencies missed the measured ones by 13% in the median and were mostly too high, most of all in the magnets Fe and FeSn, at 1.7 and 2.6 times the measured."}, "notes": ["BoltzTraP2 interpolated the bands from 6421 irreducible k-points. The sums over the Fermi surface are at 300 K, without spin–orbit coupling. The plasma frequency is Drude's, unscreened. All electrons are taken to have one mean free path λ, which isn't calculated. Correlations that make electrons heavier are left out."], "structure": {"cell": {"a": 16.592, "b": 3.79, "c": 7.687, "beta": 102.95}, "sites": [["Sc", "4i", 0.171, 0, 0.5782], ["Sc", "4i", 0.177, 0, 0.1046], ["Sc", "4i", 0.4951, 0, 0.7204], ["Bi", "2a", 0, 0, 0], ["P", "4i", 0.3321, 0, 0.6631], ["S", "2c", 0, 0, 0.5], ["S", "4i", 0.3358, 0, 0.167]], "relaxed_in": "r²SCAN", "starting_structure": "a calculated one from the Alexandria database"}, "values": {"plasma_frequency_eV": 3.27, "rms_fermi_velocity_1e5_m_per_s": 4.57, "resistivity_times_mean_free_path_1e-16_ohm_m2": 22.2, "lowest_plasma_frequency_eV": 2.32, "highest_plasma_frequency_eV": 3.92, "resistivity_times_mean_free_path_along_best_axis_1e-16_ohm_m2": 16.2, "resistivity_times_mean_free_path_along_worst_axis_1e-16_ohm_m2": 40.0}, "ground_state": {"method": "r²SCAN", "program": "dft", "energy_above_hull_meV_per_atom": 75, "magnetic_order": "none"}, "notes_on_the_results": {"notes": ["The plasma frequency is 3.92 eV along a, 3.36 along b and 2.32 normal to the ab plane, with a root mean square of 3.27. On their own k-mesh, these sums have 0.38 states per eV and atom at the Fermi level.", "The resistivity times λ is 16.2 × 10⁻¹⁶ Ω m² along a, 20.6 along b and 40.0 normal to the ab plane, with a harmonic mean of 22.2."]}, "run_times": {"this_property": ["r²SCAN single point with band energies, 12 runs (12 atoms, 192 k-points): from 8 s (bands at 86 k-points) to 43 s (bands at 1,605 k-points) on 16 vCPUs, summing to 5.3 min.", "BoltzTraP2, band interpolation and Boltzmann transport, 4 runs (12 atoms, 5 bands): from 2 s (262 irreducible k-points) to 16 s (2,018 irreducible k-points) on 4 vCPUs (AMD EPYC), summing to 24 s.", "BoltzTraP2, band interpolation and Boltzmann transport (12 atoms, 5 bands, 6,421 irreducible k-points): 94 s on 32 vCPUs (Intel Xeon).", "Together these used 2.3 vCPU-hours."]}}